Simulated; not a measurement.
{"formula": "AlCl4", "space_group": "C2/m", "property": "lattice thermal conductivity", "of": {"temperature_K": 300}, "method": {"name": "the phonons' Boltzmann equation with three-phonon, four-phonon and isotope scattering, and wave-like tunnelling between branches, on forces from r²SCAN+rVV10", "program": "The DFT code, phono3py 4.13 and FourPhonon 1.3, with our own scripts for the force constants", "known_error": "In our tests near 300 K, some in PBEsol, crystals that were too anharmonic for this method or had imaginary modes came out at 0.3 to 4 times the measured value."}, "notes": ["An element's sites are numbered in the order in which the structure lists them.", "Wavevectors q are in the reciprocal axes of the conventional cell.", "The remaining notes are on the crystal's structure and ground state.", "The gap of a halide in r²SCAN+rVV10 is typically 25 to 35% too narrow, by our tests."], "caution": "Some of these results are doubtful; see the notes after them.", "values": {"conductivity_W_per_m_K": null}, "structure": {"cell": {"a": 5.929, "b": 10.241, "c": 8.889, "beta": 100.37}, "sites": [["Al", "4g", 0, 0.1673, 0], ["Cl", "4i", 0.1029, 0, 0.8495], ["Cl", "4i", 0.3381, 0, 0.5157], ["Cl", "8j", 0.1386, 0.3209, 0.8477]], "relaxed_in": "r²SCAN+rVV10", "starting_structure": "a calculated one from the Open Quantum Materials Database"}, "ground_state": {"method": "r²SCAN+rVV10", "program": "dft", "energy_above_hull_meV_per_atom": 33, "magnetic_order": "none"}, "notes_on_the_results": {"notes": ["The conductivity isn't settled, since at 300 K the calculated widths of its phonons are on average 26.8% of their frequencies, counting none as over 100%, and we trust this perturbation theory only up to 8%. Without four-phonon scattering, whose calculated rates are unsure once they are so high, the mean width would be 14.2%. The fitted force constants give no imaginary phonon.", "Much of the heat would pass by tunnelling between modes, which this method overestimates in a crystal of weakly bound layers, chains or molecules. The solution itself came to 0.96 W/(m K), as a mean over directions. That and the figures below may be far off, and count as no values. In our tests, crystals that were too anharmonic mostly came out at 0.4 to 0.9 times their measured conductivities, but CuI at 4 times. The force constants were fitted to the forces in 142 randomly displaced supercells, with Born charges found by perturbation theory with r²SCAN.", "By direction, the solution came to 1.58 W/(m K) along a, 1.16 along b and 0.21 along c, and its principal values are 0.14, 1.16 and 1.58. The lowest lies 2° from the normal to a and b. The lowest isn't settled, since much of it is tunnelling between modes, which this method overestimates across weakly bound layers or chains.", "The heat capacity is 1.40 MJ/(m³ K). In displacements as large as classical thermal motion's, the cubic forces are 18% of the harmonic ones. The strongest bonds set that figure, which says little of a loosely held atom. Over all the modes, most of which carry little heat, the phonons' widths are on average 26.8% of their frequencies, and would be 14.2% without four-phonon scattering. Four-phonon collisions make 22% of the scattering of those that carry the heat.", "Half of the heat is carried by phonons below 171 cm⁻¹, and nine tenths below 271, in a spectrum that reaches 546 and whose widest gap runs from 492 to 545. Half is carried by free paths of over 2.6 nm, in modes that hold 6.5% of the heat capacity. Half is carried by phonons that are faster than 2.2 km/s, and half by those that live longer than 1.3 ps. These medians follow whichever modes still carry the heat, so more scattering can raise them.", "By frequency, in steps of 50 cm⁻¹ from zero, the shares of the heat are 5, 7, 20, 33, 21, 6, 2 and 3%, with 4% above 400. By branch, counted from the lowest at each wavevector, the first 6 carry 1, 3, 1, 0, 0 and 0%, and the other 24 together 94%.", "These are the 8 modes with the largest shares of the heat on this mesh of 1,078 wavevectors, each with its number of equivalent wavevectors, its frequency, speed and lifetime, and their joint share: branch 2 at q = (0, 1/7, 0), ×2, 13 cm⁻¹, 2.7 km/s, 23 ps, 1.3%; branch 26 at q = (0, 1/7, 1/7), ×4, 359 cm⁻¹, 11 km/s, 0.41 ps, 0.4%; branch 3 at q = (1/11, 0, −1/7), ×2, 29 cm⁻¹, 4.5 km/s, 1.6 ps, 0.3%; branch 3 at q = (0, 0, 1/7), ×2, 13 cm⁻¹, 2.5 km/s, 4.1 ps, 0.2%; branch 8 at q = (1/11, 3/7, 0), ×4, 82 cm⁻¹, 4.4 km/s, 1.1 ps, 0.2%; branch 8 at q = (0, 3/7, 0), ×2, 79 cm⁻¹, 4.9 km/s, 1.8 ps, 0.2%; branch 13 at q = (2/11, 6/7, 0), ×4, 158 cm⁻¹, 3.6 km/s, 1.7 ps, 0.2%; branch 13 at q = (2/11, 6/7, 3/7), ×4, 158 cm⁻¹, 3.6 km/s, 1.7 ps, 0.2%. The modes nearest Γ also stand for the longer waves that the mesh misses, so their shares, and those of the lowest frequencies, depend on the mesh. The four-phonon rates are sampled at random, so the lifetime and share of a mode that is scattered mostly that way can be far off.", "It would be 29% higher without four-phonon scattering, 2% higher with one isotope of each element, and 1% higher by relaxation times. Tunnelling between modes gives 37% of it, or 0.36 W/(m K), which is left out of the shares of the heat above. In grains of 100 nm, whose walls scatter every phonon, it is 0.94 W/(m K), or 98% as much. That includes 0.36 W/(m K) of tunnelling, which was calculated again with the walls' scattering added to the modes' widths. Of the heat in those grains, tunnelling aside, half is carried below 171 cm⁻¹ and nine tenths below 272, and the lowest three branches carry 4%. Tunnelling isn't calculated again for the mean values without four-phonon scattering and with one isotope of each element, but is held at 0.36 W/(m K).", "By the fitted force constants, the lowest optical mode at Γ is 31 cm⁻¹, moving the atoms mostly along b, with 96% of its kinetic energy on Cl (79% on Cl2 and 11% on Cl3); and the lowest mode of the waves that double the cell, at q = (0, 0, 1/2), is 12 cm⁻¹, moving the atoms mostly along b, with 80% of its kinetic energy on Cl (53% on Cl3 and 27% on Cl1) and 20% on Al. Under 40 cm⁻¹ the fit can be off by tens of cm⁻¹, and can hide a weak instability. A mode can be low because its atoms are heavy, so these shares needn't show which atom is held most loosely.", "At 300 K its phonons are strongly damped. Heat then also shifts their frequencies, which is left out, and can change the value by a third or more.", "In its harmonic spectrum, by frozen waves, a mode at Γ or on the zone's boundary is too soft, beside the calculation's noise, to be sure of its frequency or that it's real."]}, "run_times": {"this_property": ["Drawing of randomly displaced supercells: 1 s on 4 vCPUs (AMD EPYC).", "r²SCAN+rVV10 single point, 72 runs: from 4 s (30 atoms, 2×2×2 k-mesh) to 26 s (50 atoms, 4 k-points) on 16 vCPUs (Intel Xeon), summing to 9.3 min.", "r²SCAN+rVV10 single point, 74 runs: from 10 s (30 atoms, 4 k-points) to 33 s (40 atoms, 4 k-points) on 4 vCPUs (Intel Xeon), summing to 22 min.", "r²SCAN DFPT permittivity and Born charges with their ground state (10 atoms, 63 k-points, further k-points of its own for the field's response): 10 s on 16 vCPUs (Intel Xeon).", "phono3py and FourPhonon, phonon Boltzmann transport with three-phonon scattering and randomly sampled four-phonon processes, after a fit of force constants to given forces (10 atoms, 1,078 three-phonon q-points): 6.7 min on 16 vCPUs (AMD EPYC).", "Together these used 5.8 vCPU-hours."]}}